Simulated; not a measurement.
{"formula": "NaCdSbS3", "space_group": "C2/c", "property": "spin–orbit splittings at the band edges", "method": {"name": "r²SCAN with spin–orbit coupling", "program": "dft", "known_error": "In our tests on 11 semiconductors with no atom heavier than tellurium, r²SCAN's split-off energies were typically 5% under the measured ones (in Carrier and Wei, arXiv:cond-mat/0403409), while its gaps are usually too narrow, and its spin splittings have had only one test against measurement (Sakano et al., arXiv:1205.3005)."}, "notes": ["The bands, and so the gap, were made self-consistent with spin–orbit coupling, with no atom moved.", "The crystal has an inversion, which with time reversal keeps every level twofold, so no band's spins are split.", "Coordinates of k are in the reciprocal axes of the conventional cell.", "The remaining notes are on the crystal's structure and ground state.", "The gap in r²SCAN is typically 20 to 30% too narrow, by our tests."], "values": {"r²SCAN_gap_without_the_coupling_eV": 1.92, "r²SCAN_gap_with_the_coupling_eV": 1.92, "valence_top_at": "near k = (0, 0.92, 0)", "conduction_bottom_at": "Γ", "valence_spin_splitting_meV": 0, "valence_spin_splitting_coefficient_α_eV_Å": 0, "conduction_spin_splitting_meV": 0, "conduction_spin_splitting_coefficient_α_eV_Å": 0}, "structure": {"cell": {"a": 8.21, "b": 8.263, "c": 17.132, "beta": 103.1}, "sites": [["Na", "8f", 0.1621, 0.1498, 0.0792], ["Cd", "4e", 0, 0.3789, 0.25], ["Cd", "4e", 0, 0.8721, 0.25], ["Sb", "8f", 0.1791, 0.3761, 0.5949], ["S", "8f", 0.0492, 0.4354, 0.4009], ["S", "8f", 0.0974, 0.0743, 0.9032], ["S", "8f", 0.2493, 0.3317, 0.742]], "relaxed_in": "r²SCAN", "starting_structure": "a calculated one from the Materials Project"}, "ground_state": {"method": "r²SCAN", "program": "dft", "energy_above_hull_meV_per_atom": 10, "magnetic_order": "none"}, "notes_on_the_results": {"notes": ["Without the coupling, neither edge is a threefold level that lies clear of the other bands, so no split-off energy is given."]}, "run_times": {"this_property": ["r²SCAN+SOC single point with band energies (24 atoms, 18 k-points, with a search for the band edges over many further k-points): 33 s on 16 vCPUs (AMD EPYC)."]}}